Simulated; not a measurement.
{"formula": "FeOF", "space_group": "Pnma", "property": "refractive index and optical absorption", "method": {"name": "r²SCAN+U by independent particles, moved to HSE06's gap, without excitons, local fields, phonons or spin–orbit coupling", "program": "dft", "known_error": "We have no test on magnets, and in our tests on 54 other crystals with direct gaps over 1.2 eV, it missed the refractive index measured below the gap by 3% on average."}, "notes": ["In a magnet one shift for all transitions is crude, and those within an ion's own shell, which colour many such crystals, are missing.", "The onsets share the error of HSE06's gap. In our tests on 44 magnetic insulators of 3d metals, HSE06 missed the measured gap, mostly an edge of absorption, by 0.7 eV on average, and was usually too wide.", "The remaining notes are on the crystal's structure and ground state.", "In our tests on oxides, the gap in r²SCAN with a U missed measured ones by 0.5 eV on average, and was about as often too wide as too narrow.", "r²SCAN+U can choose the wrong magnetic order, or give one to a crystal that really has none."], "caution": "The crystal's structure or ground state is in some doubt; see the notes after the results.", "structure": {"cell": {"a": 9.577, "b": 3.037, "c": 4.962}, "sites": [["Fe", "4c", 0.1572, 0.25, 0.0218], ["O", "4c", 0.2714, 0.25, 0.3282], ["F", "4c", 0.4683, 0.25, 0.6928]], "relaxed_in": "r²SCAN+U (U = 2.5 eV on Fe)", "starting_structure": "a calculated one from the Materials Project"}, "values": {"refractive_index_at_long_wavelengths": 1.9, "electronic_permittivity": 3.63, "refractive_index_at_589_nm": 1.98, "refractive_index_at_589_nm_by_polarisation": {"along a": 1.85, "along b": 2.04, "along c": 2.03}, "birefringence_at_long_wavelengths": 0.162, "birefringence_at_589_nm": 0.188, "abbe_number": 17, "onset_of_direct_absorption_at_1_per_μm_eV": 4.1, "onset_above_band_gap_eV": 0.13, "onset_of_direct_absorption_at_10_per_μm_eV": 4.16, "direct_absorption_at_589_nm_per_μm": 0, "efficiency_of_an_ideal_solar_cell_0.5_μm_thick_by_direct_absorption_percent": 0.0}, "ground_state": {"method": "r²SCAN+U", "program": "dft", "energy_above_hull_meV_per_atom": 19, "magnetic_order": "antiferromagnetic"}, "notes_on_the_results": {"notes": ["Every transition is moved up by 1.08 eV, which makes the least direct gap 4.01 eV, as in HSE06. The band gap in HSE06 is 3.97 eV, and without phonons nothing is absorbed between the two.", "The transition across r²SCAN+U's least direct gap, at Γ, is forbidden or nearly so: its Kane energy 2|p|²/m is under 0.01 eV. No transition at that point up to 3.0 eV higher has a mean Kane energy of 1 eV.", "The polarisations' onsets lie close together: their spread, from where one reaches 1 per μm to where all do, is 0.04 eV.", "Up to 11 eV, the mean ε₂, smoothed by 0.1 eV, has 5 peaks, of which the lowest in energy and the most prominent are 4.8 at 4.8 eV, 4.0 at 5.8 eV, 5.3 at 7.7 eV and 1.5 at 9.4 eV.", "The remaining notes are on the crystal's structure and ground state.", "Another structure of this formula, one from the Materials Project in space group P4_2/m, lies 17 meV per atom below the crystal."]}, "run_times": {"this_property": ["HSE06 single point with band energies (12 atoms, 64 k-points, bands at 2 k-points, spin-polarised): 41 s on 16 vCPUs (AMD EPYC).", "r²SCAN+U single point with independent-particle optics (12 atoms, 270 k-points, 135-point k-mesh for the optics, 112 bands, k·p interpolation between the k-points, spin-polarised): 82 s on 4 vCPUs (AMD EPYC).", "r²SCAN+U single point with independent-particle optics (12 atoms, 270 k-points, 1 k-point for the optics, 39 empty bands, spin-polarised): 72 s on 4 vCPUs (AMD EPYC).", "Together these used 21 vCPU-minutes."]}}